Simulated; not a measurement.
{"material": "Hf0.5Zr0.5O2 with Si on 6.25% of the cation sites, stress-free", "series": ["Hf0.5Zr0.5O2 with n Si on cation sites, in a cell of 32 formula units, stress-free: the number n changes", "Fluorite oxides with 2 Si on cation sites, in a cell of 32 formula units, stress-free: the host changes", "Hf0.5Zr0.5O2 with 2 X on cation sites, in a cell of 32 formula units, stress-free: the element X changes"], "method": "Plane-wave PAW DFT in our DFT code, with static nuclei, in a neutral periodic cell of 32 formula units, Hf15Zr15Si2O64. Structures were searched with the learned potential PET-MAD, which also proposed the steps, and relaxed on r²SCAN+rVV10's forces at the k-point (¼, ¼, ¼). Values in r²SCAN, PBEsol and LDA are each relaxed again in that functional, on its own lattice, and HSE06's are single points on the r²SCAN+rVV10 structures. Energies, gaps and charges are taken on four k-points that include Γ, after a search for lower electronic states, which also tries spin in the main method, and in the others if the gap is narrow. A gap is between the last filled and the first empty level there, a defect's included. The smooth cutoff is centred at 570 eV, or 510 eV in HSE06. The cell's edges are free and its angles held. The polar phase's long axis is a, its polar and spacer layers alternate along b, and its polar axis is c. Space groups are those of the pure oxides. The starting state was tested for a plateau by relaxing its atoms further, towards 0.001 eV/Å, and then its cell if they moved, and any fall of over 0.5 meV per formula unit was kept. The reversed states and any minimum on a route weren't tested so. The cations are in one fixed quasi-random arrangement. Coordinations are Hoppe's effective ones, with their weighted bond lengths. The dopants' and vacancies' sites aren't searched again in the reversed state, so it can differ in energy. Uniform reversal is a climbing elastic band on which the rows of anions along c are held in step, as is the ions' net shift along a and b. The atoms are otherwise free. A barrier is its top over the starting state. That top wasn't tested for a second unstable direction, so a lower way may lie beside it. The polarisation is half the charge that a reversal moves along c, by Berry phases. Those phases, and the images' and the reversed state's energies, are at (¼, ¼, ¼). The steepest slope is the field along c at which the band's own path would run downhill throughout. Nothing is relaxed in a field, so it only estimates the intrinsic coercive field. Real films switch by nuclei and moving walls, at lower fields. The free path holds no atoms, and its barrier depends on the cell's size. It was searched with PET-MAD, on which its way between the saddles rests. The other methods have only the saddle that is highest in the main one.", "known_errors": ["The checks against measurements give mean differences, for r²SCAN+rVV10 unless another method is named. Our marks were set beforehand. A value's is in brackets, and changes between compositions or stresses have to be within 50% of their size, with 80% going the right way.", "The polarisation by the tetragonal route, against spontaneous ones inferred from Y-doped HfO2 films: 12% off on 3 values (mark 20%). This met our marks.", "That polarisation, against √3 times the remanent one of (111) HfO2 films with Ce, Y or Zr: 2.1 times as large on 5 values (mark 20%); the changes are 46% off; 2 of 2 go the right way. This missed our marks. A remanent value counts only the part of a film that is polar and switches.", "The steepest slope of a uniform reversal's energy against its polarisation, on the route where it's least, against the coercive fields along c of (111) HfO2 films with Ce, Y or Zr: 7.7 times as large on 5 values (mark 50%). This missed our marks. Films switch by nuclei and moving walls.", "Barriers have no measured values. Other dopants weren't checked, nor the effects of vacancies or strain.", "VASP's r²SCAN+rVV10 differs by 4% on 22 barriers (of 74 meV per formula unit on average).", "In undoped crystals, on 24 barriers (of 106 meV per formula unit on average), the differences from the RPA are 5% for r²SCAN+rVV10, 7% for r²SCAN, 5% for PBEsol, 9% for LDA and 12% for HSE06.", "The free path is searched twice, the second time harder, and the lower sound one is kept. ", "Our DFT code warns that the Berry phases' mesh is coarse, but 2×2×4 k-points changed 15 polarisations by 0.3% at most.", "Another quasi-random arrangement of the dopants changed 48 uniform barriers by 11% on average, and 37 meV per formula unit at most."], "doubts": ["Some of these results are doubtful; see the notes after them."], "starting_state": {"r²SCAN+rVV10": {"a_b_c_A": [5.294, 5.023, 5.042], "volume_per_cation_site_A3": 33.52, "by_element": {"Si": {"coordination": 4.9, "bond_A": 1.738, "bader_charge_e": 3.3}, "Hf": {"coordination": 6.3, "bond_A": 2.115, "bader_charge_e": 2.73}, "Zr": {"coordination": 6.5, "bond_A": 2.133, "bader_charge_e": 2.69}, "O": {"coordination": 3.0, "bond_A": 2.078, "bader_charge_e": -1.37}}, "mean_anion_shifts_from_fluorite_A": {"tetragonal_along_a": 0.391, "polar_along_c": 0.218, "antipolar_along_c": 0.244}}, "gap_eV": {"r²SCAN+rVV10": 4.49, "HSE06": 5.63}}, "uniform_reversal": {"by the tetragonal structure": {"motion": "The threefold oxygens go back through their fluorite sites, and the same layers end polar.", "barrier_meV_per_formula_unit": {"r²SCAN+rVV10": 13.7, "r²SCAN": 16.2, "PBEsol": 19.9, "LDA": 19.1, "HSE06": 13.4}, "polarisation_uC_per_cm2": {"r²SCAN+rVV10": 41.7, "r²SCAN": 39.0, "PBEsol": 43.1, "LDA": 46.1}, "steepest_slope_as_a_field_there_and_back_MV_per_cm": {"r²SCAN+rVV10": [26.1, 10.0], "r²SCAN": [19.7, 9.4], "PBEsol": [24.0, 8.9], "LDA": [24.2, 10.0]}, "reversed_state's_energy_meV_per_formula_unit": {"r²SCAN+rVV10": 2.6, "r²SCAN": 2.1, "PBEsol": 3.6, "LDA": 4.2}, "r²SCAN+rVV10": {"tetragonal_minimum": "a distorted one, in which only 67% of the Hf and Zr that could have eight bonds keep them", "note": "A structure on the way lies below both polar states, so they're only metastable against it.", "anions'_mean_travel_against_the_cations_A": 0.449, "effective_charge_of_an_anion_over_that_travel_e": -1.95, "images": {"charge_switched_uC_per_cm2": [0.0, 5.7, 7.5, 10.3, 14.4, 19.3, 24.7, 30.3, 36.0, 39.7, 47.2, 54.2, 62.0, 67.6, 75.6, 83.4], "energy_meV_per_formula_unit": [0.0, 12.5, 11.6, 10.6, 9.7, 6.6, -2.1, -13.8, -22.5, -24.9, -13.7, 5.3, 10.8, 13.8, 11.6, 2.6], "largest_force_left_eV_per_A": 0.08}}, "top": {"r²SCAN+rVV10": {"a_b_c_A": [5.261, 5.065, 5.044], "volume_per_cation_site_A3": 33.6, "by_element": {"Si": {"coordination": 4.0, "bond_A": 1.666, "bader_charge_e": 3.3}, "Hf": {"coordination": 6.2, "bond_A": 2.115, "bader_charge_e": 2.73}, "Zr": {"coordination": 6.2, "bond_A": 2.126, "bader_charge_e": 2.69}, "O": {"coordination": 2.9, "bond_A": 2.063, "bader_charge_e": -1.38}}, "mean_anion_shifts_from_fluorite_A": {"tetragonal_along_a": 0.351, "polar_along_c": -0.141, "antipolar_along_c": -0.111}}, "gap_eV": {"r²SCAN+rVV10": 4.61, "HSE06": 5.76}}}, "with the layers changing roles": {"motion": "The spacer layers turn polar as the polar ones turn into spacers. Halfway is the Pbcn structure, or the tetragonal one where the antipolar shift vanishes.", "barrier_meV_per_formula_unit": {"r²SCAN+rVV10": 44.7, "r²SCAN": 27.8, "PBEsol": 43.2, "HSE06": 17.7}, "HSE06_along_the_band": {"about": "The r²SCAN+rVV10 top is image 5, where the start is 0. HSE06 was run on each inner image whose r²SCAN+rVV10 energy over the start is positive and exceeds 80% of HSE06's at that top, and its highest counts as its top. Its own path wasn't relaxed.", "energy_by_image_meV_per_formula_unit": {"2": 13.5, "3": 17.7, "4": 16.6, "5": 12.2, "6": 6.9, "7": 8.1, "8": 14.6, "9": 17.4, "10": 13.6}}, "another_way": "In r²SCAN+rVV10 this band keeps an antipolar shift halfway, as the Pbcn structure does. A second band to the same state, begun by the tetragonal structure, has a barrier of 35.7 meV per formula unit. So this route's other values aren't for the lowest way to that state.", "polarisation_uC_per_cm2": {"r²SCAN+rVV10": 40.6, "r²SCAN": 37.9, "PBEsol": 41.8, "LDA": 44.7}, "steepest_slope_as_a_field_there_and_back_MV_per_cm": {"r²SCAN+rVV10": [9.1, 10.7], "r²SCAN": [9.4, 10.8], "PBEsol": [8.2, 8.9]}, "reversed_state's_energy_meV_per_formula_unit": {"r²SCAN+rVV10": -2.3, "r²SCAN": -2.1, "PBEsol": -1.9, "LDA": -2.2}, "no_field": "In LDA the band takes another way, or is too irregular for one.", "antipolar_shift_near_halfway_A": {"r²SCAN+rVV10": 0.34, "r²SCAN": 0.36, "PBEsol": 0.34, "LDA": 0.01}, "r²SCAN+rVV10": {"anions'_mean_travel_against_the_cations_A": 0.437, "effective_charge_of_an_anion_over_that_travel_e": -1.94, "images": {"charge_switched_uC_per_cm2": [0.0, 7.0, 15.5, 24.0, 31.2, 36.4, 40.2, 42.5, 49.9, 57.5, 66.2, 74.3, 81.1], "energy_meV_per_formula_unit": [0.0, 8.1, 22.6, 36.3, 43.9, 44.8, 44.3, 44.3, 43.9, 37.0, 22.7, 7.3, -2.3], "largest_force_left_eV_per_A": 0.04}}, "top": {"r²SCAN+rVV10": {"a_b_c_A": [5.532, 4.949, 5.11], "volume_per_cation_site_A3": 34.98, "by_element": {"Si": {"coordination": 5.6, "bond_A": 1.81, "bader_charge_e": 3.31}, "Hf": {"coordination": 5.8, "bond_A": 2.079, "bader_charge_e": 2.73}, "Zr": {"coordination": 5.7, "bond_A": 2.098, "bader_charge_e": 2.7}, "O": {"coordination": 2.8, "bond_A": 2.056, "bader_charge_e": -1.38}}, "mean_anion_shifts_from_fluorite_A": {"tetragonal_along_a": 0.508, "polar_along_c": 0.024, "antipolar_along_c": 0.324}}, "gap_eV": {"r²SCAN+rVV10": 4.89, "HSE06": 6.04}}}, "across the cation planes": {"motion": "The threefold oxygens go on through a plane of cations, by the Pbcm structure. That moves charge the opposite way to the other two routes.", "barrier_meV_per_formula_unit": {"r²SCAN+rVV10": 182.5, "r²SCAN": 195.0, "PBEsol": 181.7, "LDA": 178.7, "HSE06": 210.9}, "polarisation_uC_per_cm2": {"r²SCAN+rVV10": 81.1, "r²SCAN": 83.1, "PBEsol": 80.0, "LDA": 79.2}, "steepest_slope_as_a_field_there_and_back_MV_per_cm": {"r²SCAN+rVV10": [19.2, 19.1], "r²SCAN": [20.1, 19.5], "PBEsol": [19.1, 19.2], "LDA": [19.1, 19.4]}, "reversed_state's_energy_meV_per_formula_unit": {"r²SCAN+rVV10": 0.1, "r²SCAN": 2.1, "PBEsol": -2.0, "LDA": -3.8}, "r²SCAN+rVV10": {"anions'_mean_travel_against_the_cations_A": 0.833, "effective_charge_of_an_anion_over_that_travel_e": -2.04, "images": {"charge_switched_uC_per_cm2": [0.0, 8.6, 18.0, 29.4, 44.2, 60.6, 79.6, 97.9, 114.1, 128.4, 141.0, 152.8, 162.1], "energy_meV_per_formula_unit": [0.0, 10.9, 44.0, 83.6, 129.4, 167.3, 182.5, 168.2, 136.1, 93.5, 48.9, 10.1, 0.1], "largest_force_left_eV_per_A": 0.04}}, "top": {"r²SCAN+rVV10": {"a_b_c_A": [5.289, 4.936, 5.026], "volume_per_cation_site_A3": 32.81, "by_element": {"Si": {"coordination": 3.9, "bond_A": 1.673, "bader_charge_e": 3.28}, "Hf": {"coordination": 6.1, "bond_A": 2.113, "bader_charge_e": 2.71}, "Zr": {"coordination": 6.1, "bond_A": 2.124, "bader_charge_e": 2.67}, "O": {"coordination": 2.8, "bond_A": 2.052, "bader_charge_e": -1.37}}, "mean_anion_shifts_from_fluorite_A": {"tetragonal_along_a": 0.371, "polar_along_c": 0.626, "antipolar_along_c": 0.625}}, "gap_eV": {"r²SCAN+rVV10": 4.53, "HSE06": 5.56}}}}, "easiest_uniform_route": {"r²SCAN+rVV10": "by the tetragonal structure", "r²SCAN": "by the tetragonal structure", "PBEsol": "by the tetragonal structure", "HSE06": "by the tetragonal structure", "note": "r²SCAN+rVV10 counts the second band with the layers changing roles. The other methods have only the first bands."}, "lowest_free_path_found": {"search": "PET-MAD relaxed 14 paths, towards 3 reversed states. The one that was kept, by its r²SCAN+rVV10 top, began as the route with the layers changing roles, taken as a moving front. It has 4 high summits in PET-MAD, of which r²SCAN+rVV10 refined 1. No path began from the second, lower band with the layers changing roles, which might have led to a lower one.", "barrier_meV_per_formula_unit": null}, "changes": {"from": "Hf0.5Zr0.5O2, stress-free", "the barrier to uniform reversal by the tetragonal structure, in meV per formula unit": {"r²SCAN+rVV10": -48.5, "r²SCAN": -44.9, "PBEsol": -39.3, "LDA": -37.8, "HSE06": -46.0, "methods_agree_on_the_sign": "yes"}, "the barrier to uniform reversal with the layers changing roles, in meV per formula unit": {"r²SCAN+rVV10": -53.6, "r²SCAN": -42.3, "PBEsol": -54.1, "HSE06": -36.6, "methods_agree_on_the_sign": "yes among these, but there is no value in LDA"}, "the barrier to uniform reversal across the cation planes, in meV per formula unit": {"r²SCAN+rVV10": 34.3, "r²SCAN": 33.2, "PBEsol": 29.3, "LDA": 30.4, "HSE06": 29.4, "methods_agree_on_the_sign": "yes"}, "the polarisation that reverses by the tetragonal structure, in μC/cm²": {"r²SCAN+rVV10": -12.1, "r²SCAN": -13.0, "PBEsol": -11.4, "LDA": -10.6, "methods_agree_on_the_sign": "yes"}, "the polarisation that reverses across the cation planes, in μC/cm²": {"r²SCAN+rVV10": 13.8, "r²SCAN": 14.6, "PBEsol": 13.0, "LDA": 12.5, "methods_agree_on_the_sign": "yes"}}, "r²SCAN+rVV10_structure_at_the_top_by_the_tetragonal_structure": {"cell_A": [[10.522, 0.0, 0.0], [0.0, 10.131, 0.0], [0.0, 0.0, 10.088]], "fractional_positions": {"Si": "0.9999 0.9998 0.0129; 0.3010 0.4595 0.3095", "Hf": "0.9885 0.0097 0.5207; 0.0056 0.2454 0.7824; 0.9858 0.5061 0.5181; 0.0002 0.7553 0.2585; 0.2360 0.2455 0.5331; 0.2295 0.7462 0.5101; 0.5262 0.2370 0.2778; 0.4964 0.2543 0.7751; 0.4907 0.5180 0.0248; 0.4945 0.5044 0.5298; 0.5101 0.7470 0.2710; 0.7590 0.0141 0.7783; 0.7284 0.2562 0.0136; 0.7410 0.2384 0.5280; 0.7350 0.7492 0.0208", "Zr": "0.0051 0.2417 0.2554; 0.9929 0.5073 0.0293; 0.0089 0.7529 0.7746; 0.2601 0.0118 0.2740; 0.2536 0.0012 0.7772; 0.2532 0.2645 0.0320; 0.2467 0.5045 0.7732; 0.2387 0.7460 0.0293; 0.4886 0.0074 0.0215; 0.4829 0.0022 0.5296; 0.4994 0.7479 0.7660; 0.7612 0.9918 0.2680; 0.7549 0.4967 0.2690; 0.7633 0.5125 0.7706; 0.7447 0.7501 0.5251", "O": "0.1672 0.1441 0.1643; 0.1042 0.1297 0.4045; 0.1385 0.1196 0.6572; 0.0895 0.1000 0.9167; 0.0875 0.3604 0.1128; 0.1841 0.3789 0.3767; 0.0842 0.3612 0.6226; 0.1641 0.3456 0.8672; 0.1341 0.6400 0.1569; 0.0756 0.6499 0.4193; 0.1425 0.6231 0.6558; 0.1052 0.6130 0.9040; 0.0791 0.8879 0.1014; 0.1600 0.8670 0.3593; 0.0829 0.8628 0.6159; 0.1715 0.8438 0.8601; 0.4086 0.1487 0.1466; 0.3584 0.1331 0.4044; 0.3877 0.1341 0.6533; 0.3454 0.1309 0.9028; 0.3289 0.4227 0.1538; 0.4242 0.3802 0.3802; 0.3418 0.3854 0.6386; 0.4049 0.3783 0.9051; 0.4051 0.6654 0.1234; 0.3301 0.6047 0.3759; 0.3898 0.6391 0.6289; 0.3535 0.6293 0.8866; 0.3307 0.9082 0.1164; 0.4087 0.8749 0.3796; 0.3289 0.8912 0.6218; 0.4175 0.8937 0.8691; 0.6584 0.1229 0.1469; 0.6078 0.0992 0.3969; 0.6401 0.1093 0.6486; 0.5971 0.1265 0.8962; 0.5848 0.3677 0.1273; 0.6756 0.3440 0.3704; 0.5806 0.3481 0.6161; 0.6553 0.3711 0.8670; 0.6441 0.6154 0.1383; 0.5889 0.6005 0.3832; 0.6416 0.6091 0.6369; 0.6024 0.6221 0.8892; 0.5896 0.8696 0.1282; 0.6664 0.8457 0.3675; 0.5828 0.8526 0.6166; 0.6661 0.8690 0.8744; 0.9231 0.0931 0.1259; 0.8548 0.1351 0.3863; 0.8927 0.1389 0.6429; 0.8443 0.1615 0.8839; 0.8431 0.3657 0.1266; 0.9296 0.3943 0.3622; 0.8284 0.3951 0.6139; 0.9175 0.4069 0.8642; 0.8882 0.6174 0.1511; 0.8373 0.6242 0.3983; 0.8936 0.6374 0.6462; 0.8559 0.6519 0.8934; 0.8397 0.8571 0.1409; 0.9105 0.8904 0.3802; 0.8363 0.8943 0.6323; 0.9238 0.9171 0.8899"}}, "notes_on_the_results": {"doubts": ["In r²SCAN+rVV10 the band by the tetragonal structure passes through a structure 25 meV per formula unit below both polar states. The barrier that is given counts from the start, and the climb out of that structure is larger.", "In LDA the band with the layers changing roles settled on another way than in r²SCAN+rVV10, so its top (20.7 meV per formula unit) isn't counted as this route's barrier.", "The structure found as the free path's top lies no higher than an end of its path in r²SCAN+rVV10 (-12.5 meV per formula unit) and HSE06 (-8.1 meV per formula unit), so no barrier is given.", "r²SCAN+rVV10 found no saddle near the free path's top, which was only relaxed across PET-MAD's path, and wasn't relaxed in other functionals.", "The free path's top lies at 0.63 eV a cell in PET-MAD and -0.40 in r²SCAN+rVV10, where an atom has moved 0.88 Å from the path. So the search is a poor guide here, and it wasn't tested that this saddle still joins the two states."]}, "run_times": ["tighter r²SCAN+rVV10 relaxations of the phases in our DFT code, 12 runs (96 atoms): 85 to 229 s each on 8 vCPUs (Intel Xeon).", "one route's r²SCAN+rVV10 relaxations and elastic bands in our DFT code, with starts and steps from PET-MAD, 4 runs (96 atoms): 866 to 2,969 s each on 4 vCPUs (AMD EPYC).", "a search for paths with PET-MAD, and its r²SCAN+rVV10 saddles in our DFT code (96 atoms): 1,371 s on 8 vCPUs (AMD EPYC).", "a search for paths with PET-MAD, and its r²SCAN+rVV10 saddles in our DFT code (96 atoms): 1,295 s on 16 vCPUs (AMD EPYC).", "r²SCAN+rVV10 single points in our DFT code, with a search for lower electronic states and Bader charges (96 atoms): 609 s on 16 vCPUs (AMD EPYC).", "the phases, bands and saddle relaxed again in r²SCAN, in our DFT code, with steps from PET-MAD (96 atoms): 2,357 s on 8 vCPUs (AMD EPYC).", "tighter r²SCAN relaxations of the phases in our DFT code (96 atoms): 360 s on 8 vCPUs (Intel Xeon).", "r²SCAN single points in our DFT code, with a search for lower electronic states (96 atoms): 253 s on 16 vCPUs (AMD EPYC).", "the phases, bands and saddle relaxed again in PBEsol, in our DFT code, with steps from PET-MAD (96 atoms): 1,034 s on 8 vCPUs (AMD EPYC).", "tighter PBEsol relaxations of the phases in our DFT code (96 atoms): 304 s on 8 vCPUs (Intel Xeon).", "PBEsol single points in our DFT code, with a search for lower electronic states (96 atoms): 88 s on 16 vCPUs (AMD EPYC).", "the phases, bands and saddle relaxed again in LDA, in our DFT code, with steps from PET-MAD (96 atoms): 2,037 s on 8 vCPUs (AMD EPYC).", "tighter LDA relaxations of the phases in our DFT code (96 atoms): 241 s on 8 vCPUs (Intel Xeon).", "LDA single points in our DFT code, with a search for lower electronic states (96 atoms): 58 s on 16 vCPUs (AMD EPYC).", "HSE06 single points in our DFT code, with a search for lower electronic states (96 atoms): 82 s on one H200.", "r²SCAN+rVV10 single points in our DFT code, with a search for lower electronic states and Berry phases (96 atoms): 1,022 s on 16 vCPUs (AMD EPYC).", "r²SCAN single points in our DFT code, with a search for lower electronic states and Berry phases (96 atoms): 946 s on 16 vCPUs (AMD EPYC).", "PBEsol single points in our DFT code, with a search for lower electronic states and Berry phases (96 atoms): 266 s on 16 vCPUs (AMD EPYC).", "LDA single points in our DFT code, with a search for lower electronic states and Berry phases (96 atoms): 226 s on 16 vCPUs (AMD EPYC).", "r²SCAN+rVV10 single points in our DFT code, with a search for lower electronic states, 2 runs (96 atoms): 159 to 162 s each on 8 vCPUs (AMD EPYC).", "one route's r²SCAN+rVV10 relaxations and elastic bands in our DFT code, with starts and steps from PET-MAD (96 atoms): 1,181 s on 8 vCPUs (Intel Xeon).", "r²SCAN+rVV10 single points in our DFT code, with a search for lower electronic states (96 atoms): 158 s on 16 vCPUs (AMD EPYC).", "HSE06 single points in our DFT code, with a search for lower electronic states (96 atoms): 86 s on one H100."]}